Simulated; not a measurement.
{"formula": "YCuSc4S8", "space_group": "R3m", "property": "elastic stiffness", "method": {"name": "r²SCAN, from the stresses under strains of about 1% with the atoms relaxed, at 0 K", "program": "dft", "known_error": "In our tests of r²SCAN on semiconductors and insulators without moments, the bulk modulus was typically 6% from the measured one (167 crystals), and the shear modulus 4%, mostly too high (57)."}, "notes": ["The constants are the independent ones, in Voigt's notation, with x along a and y in the plane of a and b.", "The first three moduli are a polycrystal's, as Hill's means of Reuss's and Voigt's bounds, and they give the sound speeds and the Debye temperature. The hydrostatic bulk modulus is a single crystal's, in the limit of zero pressure. The minimum conductivity is Cahill's estimate of what vibrations alone would carry in the same solid fully disordered, at high temperature, and isn't the crystal's.", "An elastically stable crystal can still have unstable vibrations.", "The remaining notes are on the crystal's structure and ground state.", "r²SCAN puts Cu's and Ag's filled d levels too high, so such a compound's gap is typically 0.6 to 1.1 eV too narrow, and can close."], "structure": {"cell": {"a": 7.514, "c": 18.764}, "sites": [["Y", "3a", 0, 0, 0], ["Cu", "3a", 0, 0, 0.3724], ["Sc", "3a", 0, 0, 0.6245], ["Sc", "9b", 0.1744, 0.8256, 0.8285], ["S", "3a", 0, 0, 0.243], ["S", "3a", 0, 0, 0.7562], ["S", "9b", 0.1652, 0.8348, 0.0855], ["S", "9b", 0.1726, 0.8274, 0.5735]], "relaxed_in": "r²SCAN", "starting_structure": "a calculated one from the Alexandria database"}, "values": {"bulk_modulus_GPa": 74.9, "shear_modulus_GPa": 27.6, "young_modulus_GPa": 73.8, "poisson_ratio": 0.34, "elastically_stable": true, "elastic_constants_GPa": {"C11": 114, "C12": 54.7, "C13": 52.7, "C33": 126, "C44": 24.0, "C14": 5.5}, "density_g_per_cm3": 3.2, "hydrostatic_bulk_modulus_GPa": 74.9, "bulk_modulus_bounds_GPa": [74.9, 74.9], "shear_modulus_bounds_GPa": [26.8, 28.4], "universal_anisotropy_index": 0.31, "bulk_over_shear_modulus": 2.71, "young_moduli_along_x_y_z_GPa": [77.9, 77.9, 93.0], "linear_compressibilities_along_x_y_z_per_TPa": [4.67, 4.67, 4.03], "longitudinal_sound_speed_km_per_s": 5.91, "transverse_sound_speed_km_per_s": 2.94, "mean_sound_speed_km_per_s": 3.3, "debye_temperature_K": 351, "minimum_lattice_thermal_conductivity_W_per_m_K": 0.84}, "ground_state": {"method": "r²SCAN", "program": "dft", "energy_above_hull_meV_per_atom": 65, "magnetic_order": "none"}, "run_times": {"this_property": ["r²SCAN relaxation in a fixed cell for the elastic constants, 4 runs (14 atoms, 4×4×4 k-mesh): from 18 s (5 steps) to 23 s (6 steps) on 16 vCPUs (AMD EPYC), summing to 81 s.", "r²SCAN relaxation in a fixed cell for the elastic constants (14 atoms, 4×4×4 k-mesh, 3 steps): 25 s on 4 vCPUs (AMD EPYC).", "Together these used 23 vCPU-minutes."]}}